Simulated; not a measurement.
{"formula": "Sr3LuFeO6", "space_group": "R-3c", "property": "effective masses", "method": {"name": "r²SCAN+U without spin–orbit coupling or phonons, as the bare bands' conductivity masses, averaged over each edge's carriers at 300 K", "program": "The DFT code and BoltzTraP2 26.3.1"}, "notes": ["A carrier's mass is the harmonic mean over directions.", "The distance to the next band is the least at one k-point, among the states within 0.1 eV of the edge.", "r²SCAN puts lutetium's filled 4f level too high, so it may form the valence top here or mix into it, where a real crystal's doesn't.", "The moments are held in their order, which a real crystal may have lost at 300 K. Another order, even of nearly the same energy, can halve or double a heavy mass.", "Values are capped at 50 mₑ. A heavier mass is only rough, and the interpolation's noise can make it far too light.", "These masses can depend strongly on the U, and with the same U two codes differed by a quarter in one of our tests. Real carriers in such a crystal may hop as small polarons, which are left out.", "The remaining notes are on the crystal's structure and ground state.", "In our tests on oxides, the gap in r²SCAN with a U missed measured ones by 0.5 eV on average, and was about as often too wide as too narrow.", "r²SCAN+U can choose the wrong magnetic order, or give one to a crystal that really has none."], "caution": "Some of these results are doubtful; see the notes after them.", "values": {"electron_mass_mₑ": "over 50", "electron_masses_by_direction_mₑ": {"in the ab plane": "over 50", "along c": "over 50"}, "electron_density_of_states_mass_mₑ": 20, "effective_density_of_conduction_states_at_300_K_per_cm3": 2.3e+21, "distance_to_the_next_conduction_band_of_its_spin_eV": 0.25, "hole_mass_mₑ": 19, "hole_masses_by_direction_mₑ": {"in the ab plane": 29, "along c": 12}, "hole_density_of_states_mass_mₑ": 14, "effective_density_of_valence_states_at_300_K_per_cm3": 1.4e+21, "distance_to_the_next_valence_band_of_its_spin_eV": 0.0}, "structure": {"cell": {"a": 9.792, "c": 11.231}, "sites": [["Sr", "18e", 0.3661, 0, 0.25], ["Lu", "6a", 0, 0, 0.25], ["Fe", "6b", 0, 0, 0], ["O", "36f", 0.0204, 0.1745, 0.3867]], "relaxed_in": "r²SCAN+U (U = 2.5 eV on Fe)", "starting_structure": "a guess, made by putting other elements into another crystal's structure, and relaxing or resizing it with learned potentials"}, "ground_state": {"method": "r²SCAN+U", "program": "dft", "energy_above_hull_meV_per_atom": 20, "magnetic_order": "antiferromagnetic"}, "notes_on_the_results": {"notes": ["Electrons: 140 mₑ in the ab plane and 100 along c, with a harmonic mean of 120. Their density-of-states mass, with all bands and valleys, is 20.3 mₑ. At the edge's own wavevector, the next band of its spin lies 0.26 eV higher. Among the states within 0.1 eV of the edge, that vertical distance falls to about 0.25 eV.", "The magnetic cell is twice as large as the crystal's primitive cell. That folds the bands, so the next band can be the same one, brought from another wavevector."], "on_the_method": {"known_error": "We have no test on magnets or on bands as narrow as its electrons' and holes', whose masses depend strongly on the functional and the U, and whose real carriers often hop as small polarons."}}, "run_times": {"this_property": ["r²SCAN+U single point with band energies, 7 runs (44 atoms, 4×4×4 k-mesh, spin-polarised): from 34 s (bands at 1 k-point) to 10 min (bands at 160 k-points) on 16 vCPUs (Intel Xeon), summing to 36 min.", "BoltzTraP2, band interpolation and Boltzmann transport (44 atoms, 20 bands, 34 irreducible k-points): 4 s on 4 vCPUs (AMD EPYC).", "Together these used 9.7 vCPU-hours."]}}